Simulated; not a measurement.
{"formula": "ZnMnSn2O6", "space_group": "R3", "property": "dielectric response", "method": {"name": "r²SCAN+U (U = 1.7 eV on Mn) finite displacements for the vibrations and the Born charges, by forces and Berry phases, and HSE06 perturbation theory for the electronic permittivity, at 0 K, in its magnetic order and averaged over that order's domains", "program": "dft", "known_error": "In our tests of this method on magnetic insulators in which HSE06 gave a value, most of them with a U, the electronic permittivity was typically 5% from the measured one (12 crystals, whose mean errors reached 10%), and the static one typically 7% (15, many measured at room temperature, whose mean errors reached 21%)."}, "notes": ["Perturbation theory here doesn't take r²SCAN with spin, so the electronic permittivity is HSE06's, on the same structure.", "The indices and the reflectance, at normal incidence, hold well below the gap and above the vibrations, and the polarisability is by Clausius and Mossotti's relation. A single permittivity is a mean over directions, and the single index and the reflectance follow from the mean electronic permittivity. The principal indices are listed lowest first, and the birefringence is their spread.", "Tensors have x along a and y in the plane of a and b, and a Born tensor is that of the atom at its site's listed position, with a row for each direction of the field. An element's sites are numbered in the structure's order.", "The listed frequencies are harmonic, at Γ and transverse, with each degenerate set given once. Stability away from Γ wasn't calculated.", "The static permittivity is for a cell that keeps its shape, so it leaves out any part from a piezoelectric strain.", "The values leave out spin–orbit coupling.", "The remaining notes are on the crystal's structure and ground state.", "In our tests on oxides of divalent Mn or Ni, the gap in r²SCAN with a U was mostly too narrow, by up to 1.8 eV.", "r²SCAN+U can choose the wrong magnetic order, or give one to a crystal that really has none."], "caution": "Some of these results are doubtful; see the notes after them.", "values": {"static_permittivity": 13.0, "electronic_permittivity": 4.0, "ionic_permittivity": 9.02, "refractive_index": 2.0, "principal_refractive_indices": [1.952, 2.022, 2.022], "birefringence": 0.07, "reflectance_below_the_gap": 0.111, "electronic_polarisability_Å3_per_formula_unit": 14.0, "static_permittivity_tensor": [[11.5, 0, 0], [0, 11.5, 0], [0, 0, 16.0]], "electronic_permittivity_tensor": [[4.09, 0, 0], [0, 4.09, 0], [0, 0, 3.81]], "born_charges_e": [{"site": "Zn", "mean": 2.5, "tensor": [[2.43, -0.04, 0], [0.04, 2.43, 0], [0, 0, 2.63]]}, {"site": "Mn", "mean": 2.47, "tensor": [[2.45, -0.03, 0], [0.03, 2.45, 0], [0, 0, 2.5]]}, {"site": "Sn1", "mean": 3.93, "tensor": [[4.16, 0.04, 0], [-0.04, 4.16, 0], [0, 0, 3.47]]}, {"site": "Sn2", "mean": 3.94, "tensor": [[4.17, -0.01, 0], [0.01, 4.17, 0], [0, 0, 3.46]]}, {"site": "O1", "mean": -2.15, "tensor": [[-2.27, 0.2, -0.26], [0.18, -2.16, -0.27], [-0.39, -0.28, -2.01]]}, {"site": "O2", "mean": -2.13, "tensor": [[-1.98, -0.04, 0.32], [-0.04, -2.4, -0.11], [0.42, -0.2, -2.01]]}], "infrared_active_frequencies_cm-1": [123, 165, 167, 191, 197, 235, 288, 305, 332, 371, 420, 452, 484, 512, 532, 596, 608, 624], "permittivity_that_each_adds": [0.58, 0.39, 0.94, 0.18, 1.5, 0.04, 0.1, 2.35, 0.45, 0.01, 0.12, 1.39, 0.57, 0.4, 0.01, 0.01, 0.0, 0.0], "other_optical_frequencies_cm-1": [], "highest_polar_longitudinal_frequency_cm-1": 654}, "structure": {"cell": {"a": 5.34, "c": 14.278}, "sites": [["Zn", "3a", 0, 0, 0], ["Mn", "3a", 0, 0, 0.2718], ["Sn", "3a", 0, 0, 0.4848], ["Sn", "3a", 0, 0, 0.786], ["O", "9b", 0.0058, 0.6978, 0.3885], ["O", "9b", 0.0453, 0.3595, 0.5493]], "relaxed_in": "r²SCAN+U (U = 1.7 eV on Mn)", "starting_structure": "a calculated one, made by putting other elements into a structure from the Materials Project or the Crystallography Open Database and relaxing it with the learned potential PET-OMat"}, "ground_state": {"method": "r²SCAN+U", "program": "dft", "energy_above_hull_meV_per_atom": 33, "magnetic_order": "antiferromagnetic"}, "notes_on_the_results": {"notes": ["Of the 9.02 that the ions add to the mean permittivity, 2.35 comes from the vibration at 305 cm⁻¹ (kinetic energy 87% O), 1.50 from that at 197 cm⁻¹ (68% Mn, 20% O and 12% Sn) and 1.39 from that at 452 cm⁻¹ (91% O). The lowest vibration that adds 0.1 or more is at 123 cm⁻¹ (51% Zn, 32% Sn and 13% Mn), and adds 0.58. The polar vibrations' mean frequency, weighted by what each adds and taken over inverse squares, is 229 cm⁻¹.", "The lowest optical vibration's kinetic energy is 51% Zn, 32% Sn and 13% Mn, and the highest one's 99% O.", "Where the gap without exact exchange is narrow or closed, as it is here, HSE06's electronic permittivity can be far off.", "For comparison, the crystal was relaxed again and calculated wholly in PBEsol, with a U of 3.9 eV on Mn. Its volume there is 0.2% larger. Its gap on the k-mesh is then 0.92 eV. That gives a mean electronic permittivity of 4.78 and a static one of 14.3, with the lowest vibration at 118 cm⁻¹. That relaxation, and any run in PBEsol with phonons or Berry phases, count in this record's times, but not in its values."]}, "run_times": {"this_property": ["r²SCAN+U finite-difference Γ-point phonons with their ground state (20 atoms, 96 k-points, spin-polarised): 14 min on 16 vCPUs (AMD EPYC).", "r²SCAN+U single point with Berry-phase polarisation, 61 runs (20 atoms, 245 k-points, spin-polarised): 34 to 92 s each on 16 vCPUs, summing to 57 min.", "HSE06 single point (20 atoms, 36 k-points, spin-polarised): 56 s on 16 vCPUs (AMD EPYC).", "HSE06 DFPT permittivity and Born charges with their ground state (20 atoms, 36 k-points, further k-points of its own for the field's response, spin-polarised): 7.6 min on 32 vCPUs (AMD EPYC).", "PBEsol+U single point (20 atoms, 36 k-points, spin-polarised): 18 s on 4 vCPUs (AMD EPYC).", "PBEsol+U single point, 2 runs (20 atoms, spin-polarised): 34 s (168 k-points) and 69 s (192 k-points) on 16 vCPUs (AMD EPYC).", "PBEsol+U relaxation (20 atoms, 80 k-points, spin-polarised, 5 steps): 30 s on 16 vCPUs (AMD EPYC).", "PBEsol+U single point with band energies, 2 runs (20 atoms, 168 k-points, spin-polarised): 33 s (bands at 14 k-points) and 82 s (bands at 275 k-points) on 16 vCPUs (AMD EPYC).", "PBEsol+U DFPT Γ-point phonons, permittivity and Born charges with their ground state (20 atoms, 96 k-points, further k-points of its own for the field's response, spin-polarised): 7.2 min on 16 vCPUs (AMD EPYC).", "Together these used 26 vCPU-hours."]}}